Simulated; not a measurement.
{"formula": "BiScO3", "space_group": "C2/c", "property": "core-level binding energy in X-ray photoemission", "of": {"line": "Sc 2p3/2"}, "method": {"name": "HSE06 without the valence electrons' spin–orbit coupling, with a core electron taken out of one atom in a supercell of 60 atoms, and the valence electrons relaxed (ΔSCF)", "program": "dft", "known_error": "In our tests without moments, this calculation in HSE06 missed 25 measured lines of B to Ti by 0.45 eV on average, mostly on the low side."}, "notes": ["The hole leaves the supercell charged. The DFT code adds 0.42 eV for its periodic images, with the electrons' permittivity of 5.0 to 5.5 that it gives in r²SCAN.", "Counted from the valence band's top, an energy tells as much of that top as of the atom's charge, and a spectrum that is counted from the Fermi level would lie higher.", "The sites of Sc are numbered as the structure lists them, and a value without a site is the mean over its atoms.", "The energies are the calculation's own, with no measured line to set their scale. In the supercell, the DFT code's search for a lower state of the electrons was off. Satellites, vibrations and surfaces are left out.", "The remaining notes are on the crystal's structure and ground state.", "With spin–orbit coupling a gap in r²SCAN is usually too narrow, so it needn't be nearer the real one than the gap without."], "values": {"binding_energy_from_the_valence_band_top_eV": 398.11, "binding_energy_from_the_valence_band_top_by_site_eV": {"Sc1": 398.11, "Sc2": 398.12}, "counted_from": "the valence band's top"}, "structure": {"cell": {"a": 9.889, "b": 5.834, "c": 10.063, "beta": 108.47}, "sites": [["Bi", "8f", 0.1354, 0.1826, 0.6337], ["Sc", "4c", 0.25, 0.25, 0], ["Sc", "4e", 0, 0.2479, 0.25], ["O", "8f", 0.0809, 0.182, 0.082], ["O", "8f", 0.1474, 0.0317, 0.8344], ["O", "8f", 0.1602, 0.4642, 0.3673]], "relaxed_in": "r²SCAN", "starting_structure": "a calculated one from the Materials Project"}, "ground_state": {"method": "r²SCAN", "program": "dft", "energy_above_hull_meV_per_atom": 25, "magnetic_order": "none"}, "notes_on_the_results": {"notes": ["The same calculation in plain r²SCAN gives a mean of 400.88 eV. Part of that difference is the core's own, and alike in all of the element's crystals.", "The energies include +0.05 eV, by which a finer search of the k-points moves their zero in the ground state's own functional.", "The remaining notes are on the crystal's structure and ground state.", "The crystal's relaxation began in space group Cc with 20 atoms in the primitive cell, and ended within 0.03 Å of the higher symmetry of space group C2/c.", "Without spin–orbit coupling, a wide gap in r²SCAN of an oxide of Bi is typically within about 10% of the measured edge of absorption."]}, "run_times": {"this_property": ["HSE06 single point (20 atoms, 15 k-points): 19 s on 16 vCPUs (AMD EPYC).", "r²SCAN DFPT permittivity and Born charges with their ground state (20 atoms, 32 k-points, 32-point k-mesh for the density and further k-points of its own for the field's response): 78 s on 16 vCPUs (Intel Xeon).", "pydefect, image-charge correction: 2 s on 4 vCPUs (AMD EPYC).", "HSE06 ΔSCF core-level binding energy from a ground state and a spin-polarised core-hole run, 2 runs (60 atoms, 5 k-points): 25 to 27 min each on 16 vCPUs (AMD EPYC).", "r²SCAN single point (20 atoms, 15 k-points): 10 s on 4 vCPUs (AMD EPYC).", "r²SCAN ΔSCF core-level binding energy from a ground state and a spin-polarised core-hole run, 2 runs (60 atoms, 5 k-points): 60 to 64 s each on 16 vCPUs (AMD EPYC).", "Together these used 15 vCPU-hours."]}}